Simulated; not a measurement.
{"formula": "RbZr2Se6", "space_group": "Immm", "property": "electric field gradients and quadrupole couplings", "method": {"name": "r²SCAN+rVV10", "program": "dft", "known_error": "In our tests on 74 crystals, 83 quadrupole couplings of various elements lay typically 10% from the measured ones, and within 25% four times in five, though small ones can be far off."}, "notes": ["The gradients are for atoms at rest. Vzz is the tensor's principal value of largest size. A coupling is the size of eQVzz/h, for the isotope's tabulated quadrupole moment Q (Stone, IAEA, INDC(NDS)-0833, 2021). A site's number counts its element's sites in the structure's order."], "caution": "Some of these results are doubtful; see the notes after them.", "values": {"sites": {"Rb": {"Vzz_1e21_V_per_m2": -5.38, "asymmetry": 0.08, "Vzz_axis": "along c", "isotope": "87Rb", "quadrupole_coupling_size_MHz": 17.4, "highest_NQR_line_MHz": 8.69}, "Zr": {"Vzz_1e21_V_per_m2": 0.7, "asymmetry": 0.48, "isotope": "91Zr", "quadrupole_coupling_size_MHz": 2.98, "highest_NQR_line_MHz": 0.859}, "Se1": {"Vzz_1e21_V_per_m2": 3.9, "asymmetry": 0.76}, "Se2": {"Vzz_1e21_V_per_m2": 35.7, "asymmetry": 0.1}}}, "structure": {"cell": {"a": 3.787, "b": 5.336, "c": 22.805}, "sites": [["Rb", "2a", 0, 0, 0], ["Zr", "4i", 0, 0, 0.1832], ["Se", "4j", 0.5, 0, 0.2698], ["Se", "8l", 0, 0.2519, 0.3853]], "relaxed_in": "r²SCAN+rVV10", "starting_structure": "a calculated one, made by putting other elements into a structure from the Materials Project or the Crystallography Open Database and relaxing it with the learned potential PET-OMat"}, "ground_state": {"method": "r²SCAN+rVV10", "program": "dft", "energy_above_hull_meV_per_atom": 0, "magnetic_order": "none"}, "notes_on_the_results": {"notes": ["At Zr, Se1 and Se2, a coarser mesh of k-points may change the gradient by up to a quarter, or by 0.04 × 10²¹ V/m² where it is small."]}, "run_times": {"this_property": ["r²SCAN+rVV10 single point with electric field gradients, 2 runs (9 atoms): 7 s (768 k-points) and 20 s (1,875 k-points) on 16 vCPUs (AMD EPYC)."]}}